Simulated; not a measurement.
{"formula": "SnMoO4", "space_group": "I4_1md", "property": "pair of antisites", "of": {"defect": "Mo and Sn on each other's sites", "charge": 0}, "method": {"name": "r²SCAN supercell, relaxed in a fixed cell", "program": "dft", "known_error": "It wasn't checked against measurement; in our tests larger cells changed it by up to 0.52 eV, and may change it by more where the two atoms aren't neighbours or leave their sites."}, "notes": ["Two nearby atoms of unlike elements, from among Mo and Sn, were exchanged in a ferromagnetic supercell of 72 atoms that repeats every 9.4 Å, and all atoms were relaxed in the fixed cell.", "The values leave out spin–orbit coupling.", "The remaining notes are on the crystal's structure and ground state.", "Without a U, r²SCAN can turn an insulating oxide or halide with moments into a metal.", "r²SCAN can give a metal moments that are too large, or that the real one lacks, and can choose the wrong order."], "structure": {"cell": {"a": 6.639, "c": 6.411}, "sites": [["Sn", "4a", 0, 0, 0], ["Mo", "4a", 0, 0, 0.5002], ["O", "8b", 0, 0.1931, 0.2509], ["O", "8b", 0, 0.1977, 0.7454]], "relaxed_in": "r²SCAN", "starting_structure": "a calculated one, made by putting other elements into a structure from the Materials Project or the Crystallography Open Database and relaxing it with the learned potential PET-OMat"}, "values": {"energy_to_exchange_two_nearby_atoms_eV": -0.03}, "ground_state": {"method": "r²SCAN", "program": "dft", "energy_above_hull_meV_per_atom": 72, "magnetic_order": "ferromagnetic"}, "notes_on_the_results": {"notes": ["The pair is Mo–Sn (3.20 Å), whose exchange takes −0.03 eV. Since that is below zero, the crystal is lower with some atoms exchanged than in this order.", "The mean distance to the atoms that were nearest to each site goes from 2.03 to 2.07 Å with Sn on Mo's site (6 O) and from 2.06 to 2.02 Å with Mo on Sn's site (6 O).", "The exchanged atoms' moments: Mo +1.0 μB, against +1.1 on its own site. Each is counted in a sphere whose size follows the atom's shortest bond, so part of a change can come from that.", "A learned potential (PET-OMat) gave DFT its first guess, and found no other low minimum by pushing the atoms around this pair, leaving aside any in which it goes back."]}, "run_times": {"this_property": ["The learned potential PET-OMat, relaxations of a supercell with an antisite pair (72 atoms, 1 defect position): 31 s on 16 vCPUs (Intel Xeon).", "r²SCAN relaxation in a fixed cell, 2 runs (72 atoms, 24 k-points, spin-polarised, 5 steps): 2.6 to 3.1 min each on 16 vCPUs (Intel Xeon).", "r²SCAN single point, 3 runs (spin-polarised): from 68 s (12 atoms, 1,080 k-points) to 10 min (72 atoms, 180 k-points) on 16 vCPUs (Intel Xeon), summing to 14 min.", "r²SCAN single point (12 atoms, 144 k-points, spin-polarised): 21 s on 4 vCPUs (AMD EPYC).", "Together these used 5.4 vCPU-hours.", "Its runs, timed or not, include those on the perfect crystal."]}}